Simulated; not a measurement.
{"formula": "Nd(OH)2Cl", "space_group": "P2_1/m", "property": "infrared spectrum", "method": {"name": "r²SCAN, from the harmonic vibrations at Γ and the Born charges", "program": "our DFT code", "known_error": "In our tests of r²SCAN on 200 measured infrared and Raman lines of 41 crystals, half of the frequencies were within 1.6% and nine in ten within 7%, soft ones worst, but no intensity was compared with a measurement; none of those tests used our PAW files with 4f in the core."}, "notes": ["By symmetry, the optical modes are 12Ag + 6Bg, seen in Raman spectra alone; and 5Au + 10Bu, seen in infrared spectra alone.", "Only a few kinds of bond are examined in naming a mode's motion, so it may also stretch others.", "The lines are at their harmonic, transverse frequencies. Stability away from Γ wasn't calculated. Intensities are areas, averaged over directions and for a mole of the formula as it's written. A relative one has the largest as 100, and is null where symmetry forbids the line. Brackets give the direction of the field that is absorbed. Only the main shares of the kinetic energy are given.", "Harmonic stretches of bonds to H lie several per cent above the real ones.", "The remaining notes are on the crystal's structure and ground state.", "Nd is calculated as trivalent, with its 4f electrons held in the core, so their moment and levels are left out. Its PAW file is pslibrary's, regenerated with an added f projector that was set by agreement with VASP.", "The gap in r²SCAN is usually too narrow, but the 4f levels that are left out, above all Pr's and Tb's, can really lie inside a wide gap, and make the real one narrower still."], "values": {"infrared_active_lines": 15, "strongest_line_cm-1": 533, "its_intensity_km_per_mol": 548, "total_intensity_km_per_mol": 2568, "highest_polar_longitudinal_frequency_cm-1": 3770, "lines": [{"frequency_cm-1": 106, "symmetry": "Bu (⊥ b)", "relative_intensity": 9, "raman_active": false, "kinetic_energy": "Cl 82%"}, {"frequency_cm-1": 114, "symmetry": "Bg", "relative_intensity": null, "raman_active": true, "kinetic_energy": "Nd 95%"}, {"frequency_cm-1": 114, "symmetry": "Ag", "relative_intensity": null, "raman_active": true, "kinetic_energy": "Nd 88%"}, {"frequency_cm-1": 141, "symmetry": "Au (∥ b)", "relative_intensity": 20, "raman_active": false, "kinetic_energy": "Cl 82%, Nd 18%"}, {"frequency_cm-1": 158, "symmetry": "Bg", "relative_intensity": null, "raman_active": true, "kinetic_energy": "Cl 96%"}, {"frequency_cm-1": 159, "symmetry": "Ag", "relative_intensity": null, "raman_active": true, "kinetic_energy": "Cl 60%, Nd 29%"}, {"frequency_cm-1": 162, "symmetry": "Ag", "relative_intensity": null, "raman_active": true, "kinetic_energy": "Cl 63%, Nd 35%"}, {"frequency_cm-1": 171, "symmetry": "Bu (⊥ b)", "relative_intensity": 30, "raman_active": false, "kinetic_energy": "Cl 75%, Nd 22%"}, {"frequency_cm-1": 178, "symmetry": "Ag", "relative_intensity": null, "raman_active": true, "kinetic_energy": "Cl 62%, Nd 36%"}, {"frequency_cm-1": 265, "symmetry": "Ag", "relative_intensity": null, "raman_active": true, "kinetic_energy": "O 80%", "motion": "shifts OH groups"}, {"frequency_cm-1": 270, "symmetry": "Au (∥ b)", "relative_intensity": 47, "raman_active": false, "kinetic_energy": "O 80%", "motion": "shifts OH groups"}, {"frequency_cm-1": 274, "symmetry": "Bu (⊥ b)", "relative_intensity": 40, "raman_active": false, "kinetic_energy": "O 80%, Nd 15%", "motion": "shifts OH groups"}, {"frequency_cm-1": 297, "symmetry": "Au (∥ b)", "relative_intensity": 3, "raman_active": false, "kinetic_energy": "O 92%", "motion": "shifts OH groups"}, {"frequency_cm-1": 315, "symmetry": "Bu (⊥ b)", "relative_intensity": 23, "raman_active": false, "kinetic_energy": "O 85%", "motion": "shifts OH groups"}, {"frequency_cm-1": 317, "symmetry": "Bg", "relative_intensity": null, "raman_active": true, "kinetic_energy": "O 98%", "motion": "shifts OH groups"}, {"frequency_cm-1": 335, "symmetry": "Bg", "relative_intensity": null, "raman_active": true, "kinetic_energy": "O 94%", "motion": "shifts OH groups"}, {"frequency_cm-1": 354, "symmetry": "Ag", "relative_intensity": null, "raman_active": true, "kinetic_energy": "O 94%", "motion": "shifts OH groups"}, {"frequency_cm-1": 367, "symmetry": "Ag", "relative_intensity": null, "raman_active": true, "kinetic_energy": "O 92%", "motion": "shifts OH groups"}, {"frequency_cm-1": 367, "symmetry": "Bu (⊥ b)", "relative_intensity": 16, "raman_active": false, "kinetic_energy": "O 82%", "motion": "shifts OH groups"}, {"frequency_cm-1": 403, "symmetry": "Ag", "relative_intensity": null, "raman_active": true, "kinetic_energy": "O 93%", "motion": "shifts OH groups"}, {"frequency_cm-1": 435, "symmetry": "Bu (⊥ b)", "relative_intensity": 11, "raman_active": false, "kinetic_energy": "O 89%", "motion": "shifts OH groups"}, {"frequency_cm-1": 533, "symmetry": "Au (∥ b)", "relative_intensity": 100, "raman_active": false, "kinetic_energy": "H 94%", "motion": "turns OH groups"}, {"frequency_cm-1": 552, "symmetry": "Bg", "relative_intensity": null, "raman_active": true, "kinetic_energy": "H 99%", "motion": "turns OH groups"}, {"frequency_cm-1": 681, "symmetry": "Ag", "relative_intensity": null, "raman_active": true, "kinetic_energy": "H 95%", "motion": "turns OH groups"}, {"frequency_cm-1": 709, "symmetry": "Bu (⊥ b)", "relative_intensity": 67, "raman_active": false, "kinetic_energy": "H 91%", "motion": "turns OH groups"}, {"frequency_cm-1": 714, "symmetry": "Au (∥ b)", "relative_intensity": 4, "raman_active": false, "kinetic_energy": "H 94%", "motion": "turns OH groups"}, {"frequency_cm-1": 725, "symmetry": "Bg", "relative_intensity": null, "raman_active": true, "kinetic_energy": "H 97%", "motion": "turns OH groups"}, {"frequency_cm-1": 725, "symmetry": "Bu (⊥ b)", "relative_intensity": 22, "raman_active": false, "kinetic_energy": "H 93%", "motion": "turns OH groups"}, {"frequency_cm-1": 761, "symmetry": "Ag", "relative_intensity": null, "raman_active": true, "kinetic_energy": "H 91%", "motion": "turns OH groups"}, {"frequency_cm-1": 3748, "symmetry": "Bu (⊥ b)", "relative_intensity": 28, "raman_active": false, "kinetic_energy": "H 94%", "motion": "stretches O–H"}, {"frequency_cm-1": 3749, "symmetry": "Ag", "relative_intensity": null, "raman_active": true, "kinetic_energy": "H 94%", "motion": "stretches O–H"}, {"frequency_cm-1": 3762, "symmetry": "Bu (⊥ b)", "relative_intensity": 48, "raman_active": false, "kinetic_energy": "H 94%", "motion": "stretches O–H"}, {"frequency_cm-1": 3765, "symmetry": "Ag", "relative_intensity": null, "raman_active": true, "kinetic_energy": "H 94%", "motion": "stretches O–H"}]}, "structure": {"cell": {"a": 6.226, "b": 3.889, "c": 6.863, "beta": 113.37}, "sites": [["Nd", "2e", 0.188, 0.25, 0.3655], ["O", "2e", 0.0754, 0.25, 0.6654], ["O", "2e", 0.6008, 0.25, 0.419], ["H", "2e", 0.202, 0.25, 0.8041], ["H", "2e", 0.6128, 0.25, 0.2831], ["Cl", "2e", 0.747, 0.25, 0.9412]], "relaxed_in": "r²SCAN", "starting_structure": "a measured one from the Crystallography Open Database"}, "ground_state": {"method": "r²SCAN", "program": "our DFT code", "energy_above_hull_meV_per_atom": 0, "magnetic_order_without_4f_moments": "none"}, "notes_on_the_results": {"notes": ["The Born charges, as means over directions and each element's atoms, are 3.81 for Nd, −1.69 for O, 0.42 for H and −1.26 for Cl. A line's dipole needn't follow from the mean Born charges, since their principal values run from −2.06 to −1.14 for O and from −1.52 to −1.01 for Cl.", "The remaining notes are on the crystal's structure and ground state.", "An estimate puts this formula's other structure higher. It rests on a stored DFT result in VASP's r²SCAN, shifted by a fit to the scale of our DFT code's r²SCAN. Only the shift depends on a structure that a learned potential relaxed."]}, "run_times": {"this_property": ["Our DFT code, r²SCAN DFPT Γ-point phonons, permittivity and Born charges with their ground state (12 atoms, 60 k-points, 144-point k-mesh for the field's response in a reduced basis, 600-point k-mesh for the sum of the electric susceptibility): 2.4 min on 16 vCPUs (AMD EPYC)."]}}